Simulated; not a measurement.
{"formula": "Sr2IBr3", "space_group": "R-3m", "property": "band gap", "method": {"name": "HSE06, without phonons or spin–orbit coupling, but for the values that name the coupling", "program": "dft"}, "notes": ["The change that spin–orbit coupling makes to the gap is from HSE06 made self-consistent with it."], "structure": {"cell": {"a": 9.283, "c": 18.686}, "sites": [["Sr", "3a", 0, 0, 0], ["Sr", "9e", 0.5, 0, 0], ["I", "6c", 0, 0, 0.2329], ["Br", "18h", 0.1642, 0.8358, 0.5873]], "relaxed_in": "r²SCAN+rVV10", "starting_structure": "a calculated one from the Alexandria database"}, "values": {"band_gap_eV": 5.09, "gap_type": "direct", "valence_top_at": "Γ", "conduction_bottom_at": "Γ", "least_direct_gap_eV": 5.09, "band_gap_with_spin_orbit_eV": 4.9, "least_direct_gap_with_spin_orbit_eV": 4.9}, "ground_state": {"method": "r²SCAN+rVV10", "program": "dft", "energy_above_hull_meV_per_atom": 66, "band_gap_eV": 4.52, "band_gap_with_spin_orbit_eV": 4.35, "magnetic_order": "none"}, "notes_on_the_results": {"on_the_method": {"known_error": "In our tests on ten ionic halides to which it gave 4 to 6 eV, HSE06 was 1.1 to 2.6 eV narrower than the measured band gap."}}, "run_times": {"this_property": ["HSE06 single point with band energies (12 atoms, 16 k-points, bands at 1 k-point): 10 s on 16 vCPUs (AMD EPYC).", "HSE06 single point (12 atoms, 9 k-points): 6 s on 16 vCPUs (AMD EPYC).", "HSE06+SOC single point (12 atoms, 9 k-points): 35 s on 16 vCPUs (AMD EPYC).", "Together these used 14 vCPU-minutes."]}}